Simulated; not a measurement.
{"material": "amorphous Ge₂₅Se₄₈Te₂₇", "nominal_atomic_percent": {"Ge": 25.0, "Se": 48.0, "Te": 27.0}, "how_its_cells_were_made": "A learned potential (a NEP) cooled 6 melts of about 100 atoms (starting temperature 1200 K) at 0.7 K/ps, under 0.3 GPa, and another, PET-MAD, annealed them. VASP, in r²SCAN+rVV10 without spin, then relaxed each glass's atoms and volume at 0 K. The melts were cooled under a load, which was chosen to bring six trial glasses near their measured densities. So fast a quench leaves more disorder than a real glass has, and the composition may really crystallise or unmix.", "cell": "Number 5 of 6. One cell's values scatter about the glass's.", "atoms_in_the_cell": {"Ge": 25, "Se": 48, "Te": 27}, "structure": {"method": "A learned potential's quench, last relaxed in r²SCAN+rVV10 by our DFT code.", "cubic_cell_side_angstrom": 14.738, "positions_angstrom": {"Ge": [[11.96, 8.71, 6.08], [13.3, 3.2, 9.89], [0.47, 14.05, 1.12], [7.97, 3.68, 9.64], [8.34, 0.46, 5.08], [7.47, 2.2, 2.36], [12.75, 5.92, 4.1], [2.31, 0.91, 5.6], [12.22, 13.11, 2.91], [11.59, 4.56, 0.95], [6.72, 11.69, 10.05], [10.16, 12.01, 5.12], [10.38, 1.41, 8.44], [2.84, 1.38, 2.68], [2.13, 13.63, 8.29], [9.13, 6.98, 10.13], [2.75, 8.43, 11.63], [5.31, 14.7, 0.3], [0.55, 8.31, 4.11], [9.28, 13.38, 10.45], [4.98, 3.44, 10.13], [3.57, 10.94, 8.71], [1.86, 4.78, 10.74], [6.38, 8.6, 11.88], [12.45, 3.55, 12.87]], "Se": [[12.48, 7.3, 8.0], [5.82, 11.0, 7.97], [10.91, 7.37, 4.46], [10.31, 13.96, 12.49], [2.49, 3.53, 12.65], [4.55, 2.04, 1.17], [3.6, 13.74, 13.65], [0.71, 3.64, 9.03], [14.53, 12.57, 2.87], [7.01, 14.04, 10.18], [12.29, 2.66, 7.83], [2.37, 12.69, 0.62], [6.28, 1.41, 4.43], [10.81, 13.86, 8.65], [10.46, 6.63, 1.12], [14.33, 6.78, 2.52], [0.75, 1.59, 1.61], [12.28, 5.05, 11.02], [10.45, 3.15, 14.11], [9.17, 2.17, 6.55], [11.91, 13.6, 5.22], [5.5, 10.81, 11.92], [8.98, 11.04, 10.24], [3.06, 14.11, 3.88], [7.04, 8.03, 9.7], [2.3, 10.27, 13.03], [2.21, 11.66, 6.9], [6.28, 2.67, 8.31], [13.33, 1.67, 11.7], [9.39, 0.65, 2.99], [8.07, 12.95, 5.84], [2.85, 2.95, 4.46], [9.46, 2.07, 10.52], [13.48, 14.04, 14.26], [10.84, 8.55, 9.47], [9.21, 5.31, 8.44], [4.59, 7.2, 12.57], [13.86, 9.87, 5.21], [3.7, 5.28, 9.34], [3.12, 12.68, 10.25], [10.38, 10.33, 6.84], [7.18, 0.72, 13.81], [13.72, 4.56, 14.6], [8.26, 8.58, 13.34], [2.86, 8.74, 9.27], [0.05, 0.86, 6.01], [6.71, 4.34, 11.53], [3.66, 0.53, 7.51]], "Te": [[6.46, 5.66, 0.92], [2.97, 7.94, 0.9], [1.9, 6.71, 5.65], [9.47, 6.43, 12.66], [11.89, 3.61, 3.35], [5.43, 10.56, 1.18], [10.44, 11.17, 2.68], [8.08, 5.05, 3.21], [14.14, 12.95, 11.07], [2.24, 9.82, 2.83], [6.29, 4.77, 5.23], [0.76, 6.79, 11.96], [12.5, 8.43, 0.36], [6.4, 13.05, 2.02], [6.4, 9.15, 3.28], [4.36, 8.73, 5.19], [11.84, 0.33, 1.22], [13.8, 10.75, 9.51], [8.5, 13.26, 14.18], [14.11, 5.55, 6.32], [12.87, 9.1, 11.52], [14.42, 14.41, 8.53], [14.42, 10.4, 13.63], [3.57, 1.64, 11.35], [3.95, 5.57, 1.94], [6.41, 7.26, 6.39], [11.3, 10.45, 13.67]]}}, "density": {"method": "The volume that VASP's r²SCAN+rVV10 gave after the learned potential's quench.", "known_error": "It was about 4% under the measured density in 32 chalcogenide glasses and films.", "g_per_cm3": 4.7}, "thermal_conductivity": {"method": "Calculated by the harmonic theory of Allen and Feldman, in r²SCAN+rVV10 without spin, by our plane-wave PAW DFT code. That relaxed the cell's atoms again at its volume, to 0.003 eV/Å, and found its force constants by perturbation theory, at 300 eV and Γ. They were interpolated to 4×4×4 wavevectors, with the long-ranged forces of the Born charges. A mode's diffusivity sums its couplings to the others by the heat flux, and we gave that sum's delta function a Gaussian's standard deviation of 0.35 meV, which is four spacings of the lower half of the modes. The modes have Bose–Einstein statistics, and the structure is frozen at every temperature. Anharmonicity, the long free paths of sound waves, any electrons' heat and a film's interfaces are left out.", "known_error": "It usually reads low, and it failed its check on changes. For about 35 chalcogenide glasses and films at room temperature, it gave a median of about 0.75 of the measured value, and 0.6 to 1.15 for eight in ten. Most bulk selenides read about 0.7, as did Ge₂Sb₂Te₅, the best-measured film, while one laboratory's films and two Te-rich glasses mostly read high. It followed the changes among bulk Ge–Ga–Se glasses, but among like tellurides it did worse than assuming none. Other temperatures are unchecked, and many such glasses soften or crystallise below 600 K.", "at_300_k_w_per_m_k": 0.125, "along_x_y_and_z_at_300_k_w_per_m_k": [0.142, 0.111, 0.122], "by_temperature_w_per_m_k": {"100 K": 0.114, "150 K": 0.12, "200 K": 0.123, "250 K": 0.124, "300 K": 0.125, "400 K": 0.126, "500 K": 0.126, "600 K": 0.127}}, "dielectric_response": {"method": "Perturbation theory in r²SCAN+rVV10 by our DFT code, on one shifted k-point, with the ions' part from the harmonic modes at Γ. One soft mode can dominate that part in a cell.", "known_error": "These weren't checked against measurements, and defect levels in a quenched cell's gap can inflate them. In 99 chalcogenide cells the electronic constant was a median 6% above that of a method in VASP, and the static one 9%. In this cell, the program warned that the k-points may be too few for this response.", "electronic_dielectric_constant": 9.09, "static_dielectric_constant": 24.6, "mean_born_charges_e": {"Ge": 2.46, "Se": -1.39, "Te": 0.2}}, "run_times": ["r²SCAN+rVV10 relaxation, perturbation theory with a field and Allen–Feldman sums in our DFT code (100 atoms): 1,157 s on 16 vCPUs (AMD EPYC)."]}